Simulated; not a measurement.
{"formula": "LiU2PuS4", "space_group": "P2/m", "property": "orbital make-up of the electronic states", "method": {"name": "r²SCAN, with Löwdin's projections of the states", "program": "our DFT code", "known_error": "In our tests on 61 crystals, our DFT code and VASP agreed within 0.05 eV on a centre and 1 point on a share nine times in ten, but another choice of orbitals often changes a share by 10 to 60% of itself, and typically moves a centre by 0.1 eV, or by 0.3 for an early metal's d and 0.7 for a metal's p."}, "notes": ["Our DFT code projects the states on free atoms' orbitals, made orthogonal by Löwdin's method, and our own script averages over energy, so counts and shares are approximate.", "A shell's centre is the mean energy of the middle 80% of its filled states, over all its element's atoms, and its marks are the means around their 10% and 90% points. Its count includes its share of the bonds, so a formally empty shell has one too.", "Energies are from the Fermi level, and states are counted down to −12 eV, or −17 for U 6d, Pu 6d and S 3p. A shell may have gaps between its marks, so its centre is a mean and needn't be a level. Weight in a distant band can pull a mark far out, and the centre too.", "In reality the 5f states of U and Pu are much changed by spin–orbit coupling and by correlation, which are left out, so their figures are only a rough guide.", "Densities of states are of both spins, and are converged to about 5%, except beside narrow peaks and in dips. Those at the Fermi level are averaged over about 0.1 eV, so beside a steep edge they take in its tail.", "The rest of the states lies in shells that aren't named, such as most elements' outer s, or in no orbital, as between the atoms. Most metals' empty p shells aren't projected on, so their neighbours' counts and shares take in part of that weight.", "The d shells of U and Pu are wide enough to take in part of the neighbours' states, so their weight in the filled states and at the Fermi level can be too high.", "The remaining notes are on the crystal's structure and ground state.", "A partly filled 5f shell has several states in r²SCAN, and a calculation can end in one that is up to 0.1 eV per atom above the lowest, with another gap and another ranking of the magnetic orders. In our tests, r²SCAN's volumes for metals with moments on uranium, plutonium or americium ran from 6% too small to 15% too large.", "The ground state's moments on uranium and plutonium are the spins alone, without the orbital moments that spin–orbit coupling brings. The real moments on uranium and plutonium, and their order, may be quite different, and in many such metals they vanish.", "r²SCAN can give a metal moments that are too large, or that the real one lacks, and can choose the wrong order."], "caution": "The crystal's structure or ground state is in some doubt; see the notes after the results.", "values": {"filled_shells": {"U 6d": {"electrons_per_atom": 2.4, "centre_eV": null, "lower_mark_eV": null, "upper_mark_eV": -0.6}, "U 5f": {"electrons_per_atom": 3.0, "centre_eV": -0.74, "lower_mark_eV": -2.9, "upper_mark_eV": -0.3}, "Pu 6d": {"electrons_per_atom": 2.2, "centre_eV": null, "lower_mark_eV": null, "upper_mark_eV": -0.6}, "Pu 5f": {"electrons_per_atom": 5.5, "centre_eV": -0.92, "lower_mark_eV": -2.1, "upper_mark_eV": -0.3}, "S 3p": {"electrons_per_atom": 4.4, "centre_eV": -4.48, "lower_mark_eV": -5.7, "upper_mark_eV": -3.5}}, "states_at_the_fermi_level_per_eV_per_atom": 0.4, "mean_states_per_eV_per_atom_in_ranges_from_the_fermi_level": {"−1.5 to 0 eV": 1.07, "−0.3 to 0 eV": 0.68, "0 to 0.3 eV": 0.57, "0 to 1.5 eV": 1.06}, "shares_at_the_fermi_level_percent": {"U 5f": 42, "Pu 5f": 30, "U 6d": 14, "Pu 6d": 7, "S 3p": 5, "the rest": 3}, "states_at_the_fermi_level_per_eV_per_atom_of_its_element": {"U 6d": 0.23, "U 5f": 0.67, "Pu 6d": 0.21, "Pu 5f": 0.95, "S 3p": 0.043}}, "structure": {"cell": {"a": 6.811, "b": 3.897, "c": 6.945, "beta": 109.21}, "sites": [["Li", "1a", 0, 0, 0], ["U", "1f", 0, 0.5, 0.5], ["U", "1g", 0.5, 0, 0.5], ["Pu", "1e", 0.5, 0.5, 0], ["S", "2m", 0.245, 0, 0.7559], ["S", "2n", 0.2417, 0.5, 0.2427]], "relaxed_in": "r²SCAN", "starting_structure": "a calculated one from the Alexandria database"}, "ground_state": {"method": "r²SCAN", "program": "our DFT code", "energy_above_hull_meV_per_atom": 38, "magnetic_order": "antiferromagnetic"}, "notes_on_the_results": {"notes": ["Part of U 6d lies far down, among the s bands, which pull its lower mark down to −12.1 eV, and can pull its centre too, which comes out at −4.28 eV, so neither is given as a value.", "Part of Pu 6d lies far down, among the s bands, which pull its lower mark down to −13.9 eV, and can pull its centre too, which comes out at −4.99 eV, so neither is given as a value.", "Within 1.5 eV of the Fermi level the density of states, per eV and atom and averaged over about 0.1 eV, is highest (1.80) at −0.75 eV. It stays above half of that from −1.03 to −0.23 eV. Within 1.5 eV of the Fermi level it is lowest (0.26) at the lower end of that range.", "The remaining notes are on the crystal's structure and ground state.", "In its magnetic order, a distortion shifts atoms by up to 0.02 Å, which is averaged out in the structure that is given.", "DFT can miss strong correlation in the 5f bands of uranium and plutonium, so the real states at the Fermi level may be quite different.", "Spin–orbit coupling takes the ground state's density of states at the Fermi level from 0.40 to 0.72 per eV per atom. So large a change may come from a sharp peak, and is then unreliable."]}, "run_times": {"this_property": ["Our DFT code, r²SCAN single point with density of states (16 atoms, 180 k-points, 918-point k-mesh for the density of states, spin-polarised): 7.2 min on 16 vCPUs (Intel Xeon)."]}}